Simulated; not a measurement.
{"formula": "YbNiGa4", "space_group": "Cmcm", "property": "relaxed structure and formation energy", "method": {"name": "r²SCAN", "program": "dft", "known_error": "On alloys and other crystals with few anions or none in our tests, it missed measured formation enthalpies by 0.05 eV per atom and volumes by 1.5% on average."}, "notes": ["A learned potential took the relaxation's first steps, and DFT finished it. No distortion of lower symmetry was looked for, except any that an order of spins or orbitals brings, so the crystal may be unstable against one.", "The values with spin–orbit coupling rest on a further run, with no atom moved. All the others leave it out.", "The hull is built from a list of measured and predicted phases of these elements, in the same method. Most of those were relaxed by a learned potential and then loosely by DFT, which in a few left the potential's cell as it was.", "In our tests the cohesive energies of 22 transition metals missed by 0.4 eV per atom on average, and a compound carries its elements' errors in proportion.", "The states at the Fermi level are averaged over about 0.1 eV.", "A label such as Ga1 counts that element's sites, in the structure's order.", "The formation energy is relative to fcc Yb, ferromagnetic fcc Ni and α-Ga.", "Our list of phases has no other structure of this formula, so none was compared.", "r²SCAN binds trivalent Yb too weakly, by about 0.6 eV for each Yb atom beyond its usual error, and divalent YbCl₂ by 0.4, in our tests against measurement. It also puts Yb's filled 4f levels too high, which narrows the gap of a compound of divalent Yb or closes it."], "structure": {"cell": {"a": 4.066, "b": 15.254, "c": 6.43}, "sites": [["Yb", "4c", 0, 0.3802, 0.25], ["Ni", "4c", 0, 0.7221, 0.25], ["Ga", "4a", 0, 0, 0], ["Ga", "4c", 0, 0.5704, 0.25], ["Ga", "8f", 0, 0.1863, 0.0497]], "relaxed_in": "r²SCAN", "before_relaxation": {"source": "a calculated one from the Materials Project", "space_group": "Cmcm", "cell": {"a": 4.108, "b": 15.333, "c": 6.572}, "sites": [["Yb", "4c", 0, 0.3756, 0.25], ["Ni", "4c", 0, 0.7231, 0.25], ["Ga", "4a", 0, 0, 0], ["Ga", "4c", 0, 0.5686, 0.25], ["Ga", "8f", 0, 0.1857, 0.0503]]}}, "values": {"formation_energy_eV_per_atom": -0.528, "energy_above_hull_meV_per_atom": 0, "cohesive_energy_eV_per_atom": 3.53, "band_gap_eV": 0.0, "states_at_fermi_level_per_eV_per_atom": 0.37, "unenhanced_sommerfeld_coefficient_mJ_per_K2_per_mol_of_atoms": 0.87, "density_g_per_cm3": 8.5, "volume_Å3_per_atom": 16.62, "magnetic_order": "none", "formation_energy_with_spin_orbit_eV_per_atom": -0.534, "band_gap_with_spin_orbit_eV": 0.0, "states_at_fermi_level_with_spin_orbit_per_eV_per_atom": 0.5, "dimensions_of_bonding": 3, "is_polar": false, "nearest_neighbours_Å": {"Ni–Ga": 2.31, "Ga–Ga": 2.58, "Yb–Ga": 2.9}, "neighbours": {"Yb": "13 Ga at 2.90 to 3.30 Å and 2 Ni at 3.15 Å", "Ni": "7 Ga (1 at 2.31, 2 at 2.38 and 4 at 2.47 Å) and 2 Yb at 3.15 Å", "Ga1": "8 Ga (4 at 2.81, 2 at 2.86 and 2 at 3.21 Å) and 4 Yb at 3.17 Å [distorted cuboctahedron]", "Ga2": "1 Ni at 2.31 Å, 8 Ga (4 at 2.81 and 4 at 2.99 Å) and 3 Yb (1 at 2.90 and 2 at 3.30 Å) [distorted cuboctahedron]", "Ga3": "3 Ni (1 at 2.38 and 2 at 2.47 Å), 6 Ga at 2.58 to 2.99 Å and 3 Yb (2 at 2.98 and 1 at 3.23 Å)"}, "shortest_distances_of_other_pairs_Å": {"Ni–Ni": 3.9}, "lowest_mixture_of_other_formulas": [{"formula": "YbNiGa5", "space_group": "P4/mmm", "share_of_atoms": 0.389, "formation_energy_eV_per_atom": -0.47, "structure_is_by_analogy": true}, {"formula": "YbGa2", "space_group": "P6_3/mmc", "share_of_atoms": 0.333, "formation_energy_eV_per_atom": -0.668, "structure_is_from": "the Materials Project"}, {"formula": "Ni2Ga3", "space_group": "P-3m1", "share_of_atoms": 0.278, "formation_energy_eV_per_atom": -0.426, "structure_is_from": "the Materials Project"}], "energy_above_that_mixture_meV_per_atom": -4}, "notes_on_the_results": {"notes": ["The relaxed crystal is itself among the listed phases, one from the Materials Project, and the Materials Project or the COD lists a sample in its space group.", "No lower state came from starting with parallel or opposed spins."]}, "run_times": {"relaxation_and_ground_state": ["r²SCAN single point, 8 runs (12 atoms): from 28 s (162 k-points, light settings) to 5.9 min (162 k-points, spin-polarised, light settings) on 4 vCPUs (AMD EPYC), summing to 13 min.", "r²SCAN single point, 5 runs: from 21 s (12 atoms, 480 k-points) to 2.3 min (24 atoms, 96 k-points, spin-polarised, light settings) on 16 vCPUs (AMD EPYC), summing to 6.5 min.", "r²SCAN relaxation, 2 runs (12 atoms): 44 s (200 k-points, 6 steps) and 65 s (480 k-points, 4 steps) on 16 vCPUs (AMD EPYC).", "r²SCAN single point with band energies (12 atoms, 240 k-points, bands at 217 k-points): 25 s on 16 vCPUs (AMD EPYC).", "r²SCAN single point with density of states (12 atoms, 135 k-points, 1,080-point k-mesh for the density of states): 20 s on 16 vCPUs (AMD EPYC).", "r²SCAN+SOC single point with density of states (12 atoms, 135 k-points, 1,080-point k-mesh for the density of states): 4.0 min on 16 vCPUs (AMD EPYC).", "Together these used 4.4 vCPU-hours."]}}